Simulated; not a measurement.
{"material": "amorphous Bi₆₀Zr₄₀ oxide", "family": "optical oxide films and glasses", "design": {"base": "Bi", "second": "Zr", "second_percent": 40, "third": null, "third_percent": 0, "fourth": null, "fourth_percent": 0}, "nominal_atomic_percent": {"Bi": 22.22, "O": 62.96, "Zr": 14.81}, "method": "One cell of this glass, which learned potentials quenched from the melt and DFT then relaxed. One cell's values scatter about the glass's. Springs kept the hot anions from pairing. So fast a quench leaves more disorder than a real glass has, and the composition may really crystallise or unmix. VASP then calculated the cells in r²SCAN+rVV10 at one k-point, without spin. A cell counts as relaxed if no force is over 0.15 eV/Å. A learned potential proposes how the ions follow a strain or a field, and directions in which it slides are pinned. That can leave one cell's modulus a fifth too high. The moduli are Voigt's averages, an upper bound. Neighbours are counted within 1.32 times the cation's usual distance to its three nearest anions, and their means are over the cations. The mean bond length averages each kind of bond's median. The formation energy is from the elements' crystals and molecules, whose runs had their own cutoff and k-meshes, with no correction. The electrons' responses are plain r²SCAN's. The spectrum is of independent electrons on a finer mesh, with the empty bands raised by HSE06's shift. Tauc's line is fitted where α is 30,000 to 200,000 per cm, and no gap is given where it ends well below the cells' lowest transitions. The index is at 633 nm, from ε∞ in a finite field, with that spectrum's dispersion.", "check_against_measurements": {"summary": "Against measurements on dense films and bulk glasses of oxides and oxynitrides, this method's mean error, and its root-mean-square error in a change, were: density 1% low and 5% (45 cases); Young's modulus 18% low and 21% (29 cases); index 1% high and 3% (34 cases); dielectric constant κ 3% low and 37% (76 cases); Tauc gap 13% low and 23% (31 cases, and 1 with no value). Over amorphous materials of all sorts, they were 1% high and 2% for 50 bond lengths, and 1% high and 13% for 53 coordination numbers. No formation energy or thermal conductivity was compared.", "properties": {"density": {"bar": "met", "least_change_taken_as_resolved": "12%"}, "Young's modulus": {"bar": "missed, with an error in a change of 21% (23% among films), against a bar of 11% and 64% for predicting no change", "least_change_taken_as_resolved": "26%"}, "refractive index": {"bar": "missed, with an error in a change of 4.1% among films, against a bar of 3.5% and 19% for predicting no change", "least_change_taken_as_resolved": "7%"}, "dielectric constant κ": {"bar": "missed, with an error in a change of 37% (45% among films), against a bar of 15% and 90% for predicting no change", "least_change_taken_as_resolved": "57%"}, "Tauc gap": {"bar": "missed, with an error in a change of 23%, against a bar of 9% and 39% for predicting no change", "least_change_taken_as_resolved": "26%"}, "mean bond length": {"bar": "missed, with an error in a change of 2.7% among films, against a bar of 2% and 22% for predicting no change", "least_change_taken_as_resolved": "4%"}, "mean coordination number": {"bar": "missed, with an error in a change of 13% (15% among films), against a bar of 10% and 69% for predicting no change", "least_change_taken_as_resolved": "17%"}}}, "atoms_in_the_cell": {"Bi": 22, "O": 63, "Zr": 15}, "density_g_per_cm3": 7.687, "youngs_modulus_gpa": 69.042, "mean_coordination": 5.838, "mean_bond_length_angstrom": 2.223, "formation_energy_ev_per_atom": -2.377, "bulk_modulus_gpa": 59.148, "shear_modulus_gpa": 26.444, "failures": [], "structure_from_the_learned_potential": {"cubic_cell_side_angstrom": 11.525, "positions_angstrom": {"Bi": [[6.664, 0.381, 0.126], [4.65, 1.741, 5.613], [6.429, 5.747, 3.701], [9.523, 5.465, 9.209], [0.143, 4.115, 0.622], [3.374, 6.409, 1.194], [9.05, 1.739, 8.811], [4.416, 5.656, 7.585], [2.234, 8.561, 3.989], [10.156, 0.197, 1.413], [1.297, 6.781, 6.647], [11.326, 10.251, 9.892], [1.999, 4.409, 3.849], [3.921, 2.401, 1.691], [8.137, 4.067, 0.635], [0.266, 3.21, 6.886], [2.646, 11.028, 0.458], [2.71, 2.563, 9.078], [1.948, 11.048, 7.528], [10.016, 5.182, 4.054], [8.097, 9.384, 9.231], [9.982, 7.755, 0.895]], "O": [[0.322, 7.853, 4.992], [6.278, 3.497, 4.858], [3.191, 0.366, 9.199], [4.591, 2.191, 7.935], [5.489, 1.06, 3.56], [8.195, 5.543, 5.473], [7.263, 2.186, 7.684], [0.195, 4.223, 2.741], [4.618, 4.609, 9.439], [11.386, 0.545, 3.131], [5.532, 10.156, 10.0], [8.856, 1.168, 2.998], [0.423, 2.013, 5.107], [0.186, 5.009, 5.375], [4.539, 8.679, 2.173], [7.057, 9.285, 6.986], [6.893, 2.23, 1.283], [9.382, 3.871, 7.783], [1.348, 6.222, 0.004], [2.79, 0.64, 5.931], [8.09, 7.847, 0.054], [6.867, 9.869, 1.968], [0.601, 10.634, 5.415], [5.613, 1.517, 10.183], [6.588, 4.731, 7.533], [9.662, 9.786, 2.288], [2.383, 1.615, 0.509], [0.432, 10.783, 0.346], [3.091, 7.901, 5.824], [2.883, 4.35, 1.761], [9.02, 8.163, 5.28], [4.871, 0.085, 1.143], [9.498, 3.284, 4.893], [5.937, 7.377, 5.381], [8.769, 7.078, 8.143], [9.549, 9.941, 7.656], [4.081, 9.885, 7.79], [5.607, 6.069, 1.672], [9.882, 2.853, 0.628], [5.674, 0.039, 6.572], [7.799, 3.279, 10.075], [9.304, 10.686, 5.003], [2.706, 11.078, 2.652], [2.312, 8.901, 10.175], [6.599, 10.103, 4.565], [9.393, 10.688, 10.522], [4.012, 10.008, 4.656], [5.091, 7.699, 11.059], [2.32, 3.75, 7.247], [10.914, 8.22, 10.466], [5.408, 7.516, 8.003], [7.898, 4.221, 2.873], [0.379, 8.456, 7.643], [2.492, 6.546, 3.19], [10.082, 5.553, 0.639], [2.8, 2.203, 3.54], [7.764, 1.431, 5.241], [7.498, 11.43, 8.592], [2.898, 6.84, 8.763], [9.659, 1.05, 6.824], [7.659, 7.43, 2.866], [0.054, 5.755, 8.797], [0.995, 1.445, 8.226]], "Zr": [[7.195, 2.231, 3.373], [4.237, 8.505, 9.467], [1.171, 7.183, 9.852], [7.836, 3.549, 6.236], [5.089, 9.131, 6.108], [7.827, 11.246, 6.464], [1.635, 0.535, 4.142], [10.01, 1.21, 4.721], [5.183, 0.097, 8.63], [6.289, 7.974, 1.135], [8.207, 9.31, 3.6], [5.088, 10.497, 2.985], [7.644, 7.257, 6.505], [10.693, 9.293, 6.066], [6.079, 3.301, 9.04]]}}, "structure_relaxed_by_dft": {"cubic_cell_side_angstrom": 11.464, "positions_angstrom": {"Bi": [[6.682, 0.382, 0.141], [4.607, 1.79, 5.587], [6.369, 5.718, 3.701], [9.509, 5.436, 9.2], [0.201, 4.122, 0.598], [3.381, 6.433, 1.211], [9.02, 1.73, 8.821], [4.38, 5.6, 7.48], [2.207, 8.537, 3.982], [10.128, 0.188, 1.36], [1.3, 6.69, 6.603], [11.164, 10.192, 9.726], [2.008, 4.353, 3.833], [3.913, 2.37, 1.638], [8.104, 4.115, 0.643], [0.264, 3.181, 6.855], [2.613, 10.957, 0.35], [2.685, 2.551, 9.071], [1.942, 10.952, 7.503], [9.961, 5.199, 4.013], [7.964, 9.286, 9.229], [9.981, 7.752, 0.887]], "O": [[0.285, 7.781, 4.985], [6.254, 3.484, 4.84], [3.183, 0.345, 9.227], [4.562, 2.168, 7.917], [5.447, 1.074, 3.525], [8.142, 5.519, 5.435], [7.22, 2.177, 7.654], [0.187, 4.216, 2.725], [4.562, 4.585, 9.364], [11.337, 0.468, 3.127], [5.563, 10.09, 9.97], [8.801, 1.116, 2.973], [0.433, 2.0, 5.048], [0.165, 4.978, 5.383], [4.477, 8.614, 2.139], [7.04, 9.246, 6.959], [6.847, 2.263, 1.278], [9.354, 3.843, 7.748], [1.261, 6.225, 0.012], [2.763, 0.644, 5.916], [8.064, 7.801, 0.029], [6.807, 9.84, 1.936], [0.591, 10.55, 5.433], [5.613, 1.538, 10.144], [6.575, 4.762, 7.479], [9.573, 9.727, 2.262], [2.341, 1.632, 0.431], [0.418, 10.663, 0.297], [3.09, 7.913, 5.834], [2.836, 4.338, 1.74], [8.935, 8.098, 5.292], [4.836, 0.113, 1.101], [9.449, 3.255, 4.834], [5.884, 7.349, 5.326], [8.714, 7.066, 8.157], [9.553, 9.893, 7.723], [4.093, 9.837, 7.769], [5.563, 6.025, 1.645], [9.832, 2.862, 0.582], [5.636, 0.057, 6.536], [7.797, 3.318, 10.0], [9.24, 10.604, 5.014], [2.719, 11.024, 2.585], [2.335, 8.859, 10.105], [6.497, 10.034, 4.52], [9.275, 10.6, 10.533], [3.92, 10.001, 4.62], [5.102, 7.621, 10.984], [2.338, 3.729, 7.193], [10.82, 8.151, 10.343], [5.449, 7.447, 7.931], [7.895, 4.229, 2.873], [0.402, 8.377, 7.655], [2.557, 6.511, 3.243], [10.024, 5.544, 0.638], [2.78, 2.177, 3.494], [7.722, 1.417, 5.213], [7.459, 11.389, 8.586], [2.917, 6.798, 8.694], [9.61, 1.064, 6.803], [7.621, 7.388, 2.843], [0.107, 5.693, 8.698], [0.979, 1.404, 8.215]], "Zr": [[7.172, 2.23, 3.345], [4.243, 8.418, 9.398], [1.168, 7.168, 9.77], [7.841, 3.524, 6.206], [5.052, 9.112, 6.045], [7.781, 11.232, 6.479], [1.654, 0.496, 4.115], [9.974, 1.172, 4.69], [5.166, 0.111, 8.601], [6.288, 7.941, 1.123], [8.147, 9.263, 3.622], [5.006, 10.467, 2.932], [7.528, 7.162, 6.549], [10.611, 9.197, 6.075], [6.052, 3.306, 9.001]]}}, "run_times": ["melt and quench on the learned potential PET-MAD-S 1.6 (with VASP's single points, to correct its pressure), 6 runs (97 to 100 atoms): 3,203 to 8,148 s each on 4 vCPUs (AMD EPYC, Intel Xeon).", "r²SCAN+rVV10 relaxation in VASP, 6 runs (97 to 100 atoms): 854 to 1,904 s each on 16 vCPUs (AMD EPYC, Intel Xeon).", "r²SCAN response to a field in VASP, 2 runs (97 to 100 atoms): 2,084 to 2,743 s each on 16 vCPUs (AMD EPYC).", "r²SCAN response to a field in VASP (again, by damped steps, as the Born charges had missed their sum rule), 2 runs (97 to 100 atoms): 3,252 to 3,838 s each on 16 vCPUs (AMD EPYC).", "r²SCAN+rVV10 force constants in VASP, 2 runs (97 to 100 atoms): 529 to 682 s each on 16 vCPUs (AMD EPYC, Intel Xeon).", "r²SCAN+rVV10 elastic constants in VASP, 6 runs (97 to 100 atoms): 758 to 1,246 s each on 16 vCPUs (AMD EPYC).", "HSE06 levels in VASP, 4 runs (97 to 100 atoms): 308 to 415 s each on 16 vCPUs (AMD EPYC, Intel Xeon).", "r²SCAN optical spectrum in VASP, 4 runs (97 to 100 atoms): 622 to 1,401 s each on 16 vCPUs (AMD EPYC, Intel Xeon).", "r²SCAN response to a field in VASP, with no result, 2 runs: 6,501 to 10,016 s each on 16 vCPUs (AMD EPYC)."]}